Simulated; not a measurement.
{"what": "the O 1s and Si 2p XPS lines at a defect", "defect": "interstitial H", "place": "5.2 Å into the amorphous SiO₂ from interface 2, strained Si₀.₇₅Ge₀.₂₅(110) under SiO₂", "stack": "SiO₂ on strained Si₀.₇₅Ge₀.₂₅(110)", "series": ["XPS lines: interstitial H in a stack of SiO₂ on strained Si₀.₇₅Ge₀.₂₅(110), by its depth at interface 2, strained Si₀.₇₅Ge₀.₂₅(110) under SiO₂"], "model": "The clean cell has 231 atoms and is 10.9 × 11.5 Å in the plane. It repeats 19 Å of Si₀.₇₅Ge₀.₂₅ and 12 Å of amorphous SiO₂, with no vacuum. In the plane the Si₀.₇₅Ge₀.₂₅ has r²SCAN's lattice constant of Si (a = 5.444 Å). The alloy has its share of Ge in each plane, at random, but its atoms that bond to the film's anions are all Si, and so are those that bear H. Its band edges are those of a 16-atom cell, which in r²SCAN lay within 0.06 eV (about 10% of the gap) of the mean of six random 64-atom ones. The film is one small, fully bonded network of about 2.3 g/cm³, which stands in for the glass. The channel's atoms with one, two and three bonds to O number 10, 1 and 0 at interface 1, and 10, 0 and 0 at interface 2. The cell has the bonds of a model of SiO₂ on Si(110). That is one of 48 networks that were annealed by switching bonds under a model of springs, with six H atoms on chosen sorts of site. The learned potential PET-MAD relaxed the lowest, and r²SCAN chose among eight for a low energy, a clean gap, a small field in the channel and a usual density. The cell was aged until 47 anneals and pushes with PET-MAD proposed nothing that r²SCAN put 0.01 eV lower. r²SCAN then relaxed its atoms and its period. A real interface has many local structures, and this is only one.", "method": "XPS binding energies by ΔSCF in VASP 6.6.1, with plane waves to 420 eV and PAW potentials, in the screened hybrid HSE06, the meta-GGA r²SCAN and the GGA PBEsol, each self-consistent. A binding energy is the total energy with one core electron taken from one atom, less the ground state's, with the atoms held. The valence electrons relax about the hole. The hole is spherical and has no spin, and the other core electrons are frozen, so there are no multiplets, spin–orbit splittings, satellites or widths. The structures were relaxed beforehand in our DFT code's HSE06. The runs have the one k-point (¼, ¼, ¼). The electron leaves the cell, and the hole's periodic images are removed by this study's own solution of Komsa and Pasquarello's model, with the layers' calculated optical permittivities. That leaves a lone hole at its nearest interface, with the thick layer on each side going on for ever, and with any layer of under 8.5 Å between them as it is. No layer has free carriers. The defect has the lowest form that a search found near its site, from starts that were built by rule or proposed by learned potentials. It's named as it was built, and its bonds show what it became. Only a few of the added and near atoms have a hole. Most near ones were picked for a bond to an added atom or for the largest change of their potential in our DFT code, so they aren't typical. Each charge has the spin that a search for lower electronic states found in our DFT code, and keeps it with the hole. Of the charges that stayed at the defect, those given are up to three that HSE06 has lowest as the Fermi level crosses the gap of Si₀.₇₅Ge₀.₂₅, with the one at its top, and the neutral one of a bare O vacancy. None under −4 was tried, and those over +4 only for some impurities and added protons. The defect's own images are removed by that model too, with static permittivities, and its cell is lined up with the clean stack at the far atoms. The PAW files are Ge_d_GW, H, O and Si_GW. VASP's warning from BRMIX comes once, as a charged cell's run starts from neutral atoms' densities, and is harmless there. Where mixing didn't settle, a run went on by direct minimisation, and any error from FEXCP is that first try's.", "known_errors": "Against measurements, this study's HSE06 values (r²SCAN's at metals) were off on average by 0.32 eV (28.4%) in 55 shifts of atoms at interfaces or defects (with the right sign in 50 of the 51 of 0.3 eV or more), 0.33 eV (12.1%) in 16 shifts between layers (with the right sign in 16 of the 16 of 0.3 eV or more) and 0.42 eV (42% of a typical shift of 1 eV) in 38 lines counted from another element's or from a metal's Fermi level. Our marks are 25% with nine right signs in ten for each of the first two groups, and 0.5 eV for the third. By those, the first misses. Without GeO₂'s values, whose miss led us to change Ge's PAW file, the first group was 0.29 eV (26.6%) off, and the first misses. 49 more measured values have no calculated one. A measured peak's assignment to a bonding is itself often inferred, and some were measured on another shell, as Ga's and Ge's 3d. Of the shifts in the first two groups, O's 12 were 0.50 eV (32.1%) off; Si's 36 were 0.20 eV (10.8%) off. As a test of the frozen core, HSE06's shifts between gas molecules were set against all-electron ΔSCF in PySCF: O 1s was, on average over 15 shifts, 0.02 eV (1%) off; Si 2p was, on average over 5 shifts, 0.26 eV (12%) too large. In r²SCAN, a cell of twice the area moved six shifts in three clean stacks by up to 0.04 eV (4% of a shift of 1 eV), and a 4 × 4 mesh of k-points by up to 0.01. A shift between two layers includes this model's interface dipole. Its error can only be judged from the band offsets, which have the functional's own error too. Over this study's defects the size checks average 0.02, 0.03 and 0.07 eV at charges 0, ±1 and ±2 (about 9, 3 and 6% of the initial-state changes), though far-reaching forms have none. At ±3 and ±4, where few have one, the correction for the defect's images averages 0.4 eV (25%). No higher charge has one, so those are the least sure. ", "conventions": "A shift is positive where the binding energy is higher, and counts from a layer's mean line in the clean stack: O 1s from that of the amorphous SiO₂ and Si 2p from that of the Si₀.₇₅Ge₀.₂₅. A mean line is that of the layer's regular inner atoms, with their mean initial state and the mean screening of up to three of them. A shift's initial-state part is that of the core's Kohn–Sham level in the ground state, and its final-state part is the rest, which comes from how the hole is screened. Each binding energy is calculated as a difference from the same line in a gas, and put on an absolute scale by the measured O 1s at 539.9 eV in H₂O (as given in Huang, J. Chem. Theory Comput., 20, 7990, 2024) and Si 2p at 107.3 eV in SiH₄ (as given in Ozaki, arXiv:1607.05544, 2016). A shift uses no measured value. The valence edge of Si₀.₇₅Ge₀.₂₅ is its bulk's, at the layer's middle in the clean stack, in each functional's own bands, and a crystal's includes spin–orbit coupling. Its distance from this cell's last filled level is our DFT code's, with r²SCAN's for PBEsol. A measurement from the Fermi level is higher by that level's height over the edge. An IAO charge is an atom's charge in our DFT code's intrinsic atomic orbitals, in HSE06, without the hole. Atoms keep their numbers in the clean stack. A depth counts from the plane that divides two layers, which an interface's own atoms can lie on either side of. Both interfaces are strained Si₀.₇₅Ge₀.₂₅(110) under SiO₂. Added atoms follow the last. A change is an atom's binding energy with the defect, less its own in the clean stack. Places in Å count from the defect's centre, with z across the layers. A size check is what a cell of twice the area, relaxed again, would add to a line's initial-state part, going by the potential at that atom in our DFT code's HSE06. The values don't include it.", "mean_lines_of_the_clean_stack": [{"line": "Si 2p", "layer": "Si₀.₇₅Ge₀.₂₅", "inner_atoms": 54, "of_which_a_hole_counts_in_the_mean": 1, "shift_eV": "the zero", "Si 2p binding energy from the valence edge of Si₀.₇₅Ge₀.₂₅, eV": {"HSE06": 99.41, "r²SCAN": 99.53, "PBEsol": 99.83}, "standard_deviation_of_their_initial_state_shifts_in_PBEsol_eV": 0.06, "slope_of_the_layer's_initial_state_shifts_along_z_in_PBEsol_eV_per_nm": 0.01, "part of the line that is screening by the other layers, in the continuum model, eV": 0.02}, {"line": "Si 2p", "layer": "amorphous SiO₂", "inner_atoms": 17, "of_which_a_hole_counts_in_the_mean": 3, "shift_eV": {"HSE06": 3.91, "r²SCAN": 4.02, "PBEsol": 3.64}, "Si 2p binding energy from the valence edge of Si₀.₇₅Ge₀.₂₅, eV": {"HSE06": 103.31, "r²SCAN": 103.55, "PBEsol": 103.47}, "standard_deviation_of_their_initial_state_shifts_in_PBEsol_eV": 0.13, "slope_of_the_layer's_initial_state_shifts_along_z_in_PBEsol_eV_per_nm": 0.03, "part of the line that is screening by the other layers, in the continuum model, eV": -0.26}, {"line": "O 1s", "layer": "amorphous SiO₂", "inner_atoms": 34, "of_which_a_hole_counts_in_the_mean": 3, "shift_eV": "the zero", "O 1s binding energy from the valence edge of Si₀.₇₅Ge₀.₂₅, eV": {"HSE06": 532.33, "r²SCAN": 532.63, "PBEsol": 532.78}, "standard_deviation_of_their_initial_state_shifts_in_PBEsol_eV": 0.12, "slope_of_the_layer's_initial_state_shifts_along_z_in_PBEsol_eV_per_nm": 0.03, "part of the line that is screening by the other layers, in the continuum model, eV": -0.22}], "the_same_atoms_in_the_clean_stack": [{"atom": "O199", "place": "2.5 Å into the amorphous SiO₂ from interface 2", "bonds_angstrom": {"Si146": 1.617, "Si143": 1.618}, "bond_angles_degrees": [122], "iao_charge": -0.92, "O 1s shift, eV": {"HSE06": -0.42, "r²SCAN": -0.43, "PBEsol": -0.44}, "parts_of_PBEsol's_shift_eV": {"initial_state": -0.19, "final_state": -0.25}}, {"atom": "Si143", "place": "2.2 Å into the amorphous SiO₂ from interface 2", "bonds_angstrom": {"O172": 1.591, "O188": 1.608, "O199": 1.618, "O212": 1.623}, "iao_charge": 1.81, "Si 2p shift, eV": {"HSE06": 3.3, "r²SCAN": 3.42, "PBEsol": 3.04}, "parts_of_PBEsol's_shift_eV": {"initial_state": 1.0, "final_state": 2.04}}], "with_the_defect": [{"charge": "+1", "net_spin_moment_mu_B": 0, "Fermi levels at which our DFT code's HSE06 has it lowest of the charges that stayed at the defect, in eV over the valence edge of Si₀.₇₅Ge₀.₂₅ where that layer comes nearest, in a gap of 0.9 eV": [0.0, 0.9], "place": "3.0 Å into the amorphous SiO₂ from interface 2", "new_bonds_angstrom": {"O199–H232": 1.0}, "atoms_with_a_hole": [{"atom": "O199", "which": "bonded to the added H", "place": "2.6 Å into the amorphous SiO₂ from interface 2", "bonds_angstrom": {"H232": 0.997, "Si143": 1.74, "Si146": 1.74}, "bond_angles_degrees": [120, 120, 120], "iao_charge": -0.76, "O 1s shift, eV": {"HSE06": 3.2, "r²SCAN": 3.14, "PBEsol": 2.92}, "parts_of_PBEsol's_shift_eV": {"initial_state": 3.05, "final_state": -0.13}, "change_eV": {"HSE06": 3.62, "r²SCAN": 3.57, "PBEsol": 3.36}, "parts_of_PBEsol's_change_eV": {"initial_state": 3.24, "final_state": 0.12}, "size_check_eV": 0.0}, {"atom": "Si143", "which": "2.4 Å from the defect's centre", "place": "2.2 Å into the amorphous SiO₂ from interface 2", "bonds_angstrom": {"O172": 1.572, "O188": 1.581, "O212": 1.6, "O199": 1.74}, "iao_charge": 1.83, "Si 2p shift, eV": {"HSE06": 4.82, "r²SCAN": 4.88, "PBEsol": 4.4}, "parts_of_PBEsol's_shift_eV": {"initial_state": 2.42, "final_state": 1.98}, "change_eV": {"HSE06": 1.52, "r²SCAN": 1.46, "PBEsol": 1.36}, "parts_of_PBEsol's_change_eV": {"initial_state": 1.42, "final_state": -0.06}, "size_check_eV": 0.02}], "near_atoms_angstrom": {"H232": [0.0, 0.0, 0.0], "O199": [0.53, 0.75, 0.39], "O168": [-0.88, -1.45, -0.55], "Si146": [2.2, 0.51, 0.8], "Si143": [-0.26, 2.23, 0.85], "O198": [-0.84, -1.6, 2.05], "O172": [-1.68, 2.18, 0.17], "Si153": [-1.71, -2.03, 0.75], "O187": [2.75, -0.36, -0.39], "O225": [1.16, -1.47, -2.15], "Si133": [-0.33, -2.11, -1.96], "O204": [-1.56, 1.33, -2.3], "O184": [2.2, -0.1, 2.27], "O188": [-0.28, 2.19, 2.43], "Si134": [2.58, -1.62, -1.39], "O212": [0.72, 3.36, 0.27], "O192": [2.81, 1.98, 0.83]}, "PBEsol's initial-state changes of the near atoms' lines, with no hole, eV": {"O199 1s": 3.24, "O168 1s": 1.28, "Si146 2p": 1.35, "Si143 2p": 1.42, "O198 1s": 0.57, "O172 1s": 1.01, "Si153 2p": 0.69, "O187 1s": 0.89, "O225 1s": 0.54, "Si133 2p": 0.73, "O204 1s": 0.61, "O184 1s": 0.82, "O188 1s": 0.89, "Si134 2p": 0.58, "O212 1s": 1.07, "O192 1s": 0.96}}], "agreement_of_the_functionals_on_the_changes": {"margin": 0.1, "all methods": {"on_each_atom's_sign": {"agree": 2, "disagree": 0}, "on_each_pair's_order": {"agree": 1, "disagree": 0}}, "r²SCAN against HSE06": {"on_each_atom's_sign": {"agree": 2, "disagree": 0}, "on_each_pair's_order": {"agree": 1, "disagree": 0}, "mean_difference": -0.055, "mean_absolute_difference_as_percent_of_the_mean_size": 2.1, "mean_absolute_difference_in_changes_between_atoms_as_percent_of_their_mean_size": 0.5}, "PBEsol against HSE06": {"on_each_atom's_sign": {"agree": 2, "disagree": 0}, "on_each_pair's_order": {"agree": 1, "disagree": 0}, "mean_difference": -0.21, "mean_absolute_difference_as_percent_of_the_mean_size": 8.2, "mean_absolute_difference_in_changes_between_atoms_as_percent_of_their_mean_size": 4.8}}, "median minutes for one hole on 32 CPUs, with each functional starting from the last one's orbitals": {"PBEsol": 3.9, "r²SCAN": 4.9, "HSE06": 23.5}, "run_times": ["single points of the ground state in VASP, in PBEsol, then r²SCAN, then HSE06, 2 runs (231 to 232 atoms): 2,127 to 2,427 s each on 32 vCPUs (AMD EPYC, Intel Xeon).", "single points with a core hole in VASP, in PBEsol, then r²SCAN, then HSE06, 11 runs (231 to 232 atoms): 1,481 to 2,479 s each on 32 vCPUs (AMD EPYC)."]}